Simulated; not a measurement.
{"formula": "C12H14N4NiO6", "space_group": "P-1", "property": "electric field gradients and quadrupole couplings", "method": {"name": "r²SCAN+rVV10", "program": "our DFT code", "known_error": "In our tests on 74 crystals, none a known magnet or with a U, 83 quadrupole couplings lay typically 10% from the measured ones, but small ones can be far off, and in four salts with nearly degenerate d orbitals Fe's Mössbauer splittings were mostly 1.6 to 3 times too large."}, "notes": ["The gradients are for atoms at rest. Vzz is the tensor's principal value of largest size. A coupling is the size of eQVzz/h, for the isotope's tabulated quadrupole moment Q (Stone, IAEA, INDC(NDS)-0833, 2021). A site's number counts its element's sites in the structure's order.", "The gradient at Ni is less sure than the known error says. In our repeats of gradients over 0.3 × 10²¹ V/m² that passed our other checks, our DFT code's and VASP's sizes differed by over a quarter at 17 of 48 sites of Ni and 12 of 44 of Ir, against 4% of all others.", "The gradients are those of the magnetic state, whose order, uneven filling of the orbitals or slight distortion can give a site a gradient or an asymmetry that the structure's symmetry forbids. Where it makes a site's atoms differ, the largest is given. An NQR line leaves out the hyperfine field of that order, which would split it.", "Our tests had no ²H, and no ¹⁴N in a molecule. Where water or a CH₃, NH₃ or NH₄ group turns, a measured coupling is an average, and can be far smaller.", "The remaining notes are on the crystal's structure and ground state.", "Without a U, the gap in r²SCAN+rVV10 of a compound with moments on an open d shell can be several times too narrow.", "r²SCAN+rVV10 can choose the wrong magnetic order, or give one to a crystal that really has none."], "caution": "Some of these results are doubtful; see the notes after them.", "values": {"sites": {"Ni": {"Vzz_1e21_V_per_m2": -4.17, "asymmetry": 0.32, "isotope": "61Ni", "quadrupole_coupling_size_MHz": 16.4, "highest_NQR_line_MHz": 8.31}, "C1": {"Vzz_1e21_V_per_m2": 2.23, "asymmetry": 0.95}, "C2": {"Vzz_1e21_V_per_m2": 3.43, "asymmetry": 0.56}, "C3": {"Vzz_1e21_V_per_m2": 3.36, "asymmetry": 0.3}, "C4": {"Vzz_1e21_V_per_m2": 3.04, "asymmetry": 0.85}, "C5": {"Vzz_1e21_V_per_m2": 3.38, "asymmetry": 0.43}, "C6": {"Vzz_1e21_V_per_m2": 0.8, "asymmetry": 0.86}, "O1": {"Vzz_1e21_V_per_m2": 9.94, "asymmetry": 0.85, "isotope": "17O", "quadrupole_coupling_size_MHz": 6.15, "highest_NQR_line_MHz": 1.67}, "O2": {"Vzz_1e21_V_per_m2": -12.7, "asymmetry": 0.43, "isotope": "17O", "quadrupole_coupling_size_MHz": 7.88, "highest_NQR_line_MHz": 2.29}, "O3": {"Vzz_1e21_V_per_m2": -12.6, "asymmetry": 0.76, "isotope": "17O", "quadrupole_coupling_size_MHz": 7.82, "highest_NQR_line_MHz": 2.15}, "N1": {"Vzz_1e21_V_per_m2": -7.72, "asymmetry": 0.45, "Vzz_axis": "at 58° to its shortest bond (to C)", "isotope": "14N", "quadrupole_coupling_size_MHz": 3.82, "highest_NQR_line_MHz": 3.29}, "N2": {"Vzz_1e21_V_per_m2": -10.3, "asymmetry": 0.42, "Vzz_axis": "at 59° to its shortest bond (to C)", "isotope": "14N", "quadrupole_coupling_size_MHz": 5.11, "highest_NQR_line_MHz": 4.37}, "H1": {"Vzz_1e21_V_per_m2": 2.81, "asymmetry": 0.04, "isotope": "2H", "quadrupole_coupling_size_MHz": 0.194, "highest_NQR_line_MHz": 0.147}, "H2": {"Vzz_1e21_V_per_m2": 2.71, "asymmetry": 0.1, "isotope": "2H", "quadrupole_coupling_size_MHz": 0.187, "highest_NQR_line_MHz": 0.145}, "H3": {"Vzz_1e21_V_per_m2": 2.77, "asymmetry": 0.03, "isotope": "2H", "quadrupole_coupling_size_MHz": 0.192, "highest_NQR_line_MHz": 0.145}, "H4": {"Vzz_1e21_V_per_m2": 2.95, "asymmetry": 0.12, "isotope": "2H", "quadrupole_coupling_size_MHz": 0.204, "highest_NQR_line_MHz": 0.159}, "H5": {"Vzz_1e21_V_per_m2": 2.67, "asymmetry": 0.03, "isotope": "2H", "quadrupole_coupling_size_MHz": 0.184, "highest_NQR_line_MHz": 0.14}, "H6": {"Vzz_1e21_V_per_m2": 2.77, "asymmetry": 0.04, "isotope": "2H", "quadrupole_coupling_size_MHz": 0.191, "highest_NQR_line_MHz": 0.145}, "H7": {"Vzz_1e21_V_per_m2": 3.36, "asymmetry": 0.09, "isotope": "2H", "quadrupole_coupling_size_MHz": 0.232, "highest_NQR_line_MHz": 0.18}}}, "structure": {"cell": {"a": 5.043, "b": 6.29, "c": 11.991, "alpha": 105.03, "beta": 90.41, "gamma": 112.72}, "sites": [["Ni", "1a", 0, 0, 0], ["C", "2i", 0.0083, 0.1121, 0.786], ["C", "2i", 0.0504, 0.1119, 0.6718], ["C", "2i", 0.1485, 0.7532, 0.1408], ["C", "2i", 0.2203, 0.8446, 0.771], ["C", "2i", 0.2596, 0.8441, 0.6556], ["C", "2i", 0.393, 0.6897, 0.5836], ["O", "2i", 0.1744, 0.776, 0.0384], ["O", "2i", 0.2473, 0.6366, 0.1849], ["O", "2i", 0.3859, 0.2869, 0.0709], ["N", "2i", 0.0968, 0.9781, 0.835], ["N", "2i", 0.1748, 0.9791, 0.6066], ["H", "2i", 0.0252, 0.7827, 0.3685], ["H", "2i", 0.2936, 0.7394, 0.8121], ["H", "2i", 0.2248, 0.5255, 0.5269], ["H", "2i", 0.3634, 0.44, 0.104], ["H", "2i", 0.5335, 0.784, 0.5277], ["H", "2i", 0.4854, 0.365, 0.3621], ["H", "2i", 0.5528, 0.3036, 0.027]], "relaxed_in": "r²SCAN+rVV10", "starting_structure": "a measured one from the Crystallography Open Database"}, "ground_state": {"method": "r²SCAN+rVV10", "program": "our DFT code", "energy_above_hull_meV_per_atom": 168, "magnetic_order": "ferromagnetic", "kind_of_order_is_decided_in_this_method": false}, "notes_on_the_results": {"notes": ["By Löwdin's projections, N1's p orbital along the axis of Vzz holds 1.56 electrons, and the two across it 1.17 each on average; N2's p orbital along the axis of Vzz holds 1.62 electrons, and the two across it 1.12 each on average. These counts move charge from anions to cations, so they compare only between sites with like neighbours, and to about 0.03 electron. In our tests such counts followed large changes of a gradient, but not always those of about 10%.", "Where the asymmetry is near 1, Vzz's sign and axis say little.", "The remaining notes are on the crystal's structure and ground state.", "Its volume ends 8% smaller than in the measured structure from which it began. The calculation leaves out thermal and zero-point expansion.", "The magnetic order is undecided, since the lowest states are too close to rank with confidence."]}, "run_times": {"this_property": ["Our DFT code, r²SCAN+rVV10 single point with electric field gradients (37 atoms, 144 k-points, spin-polarised): 53 s on 16 vCPUs (AMD EPYC).", "Our DFT code, r²SCAN+rVV10 single point (37 atoms, 144 k-points, spin-polarised): 64 s on 16 vCPUs (AMD EPYC).", "Together these used 31 vCPU-minutes."]}}